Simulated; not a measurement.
{"formula": "Ca2RhIr3Sn4", "space_group": "P-4m2", "property": "electric field gradients and quadrupole couplings", "method": {"name": "r²SCAN", "program": "dft", "known_error": "These runs use's own PAW data, which differ from the ground state's."}, "notes": ["The gradients are for atoms at rest. Vzz is the tensor's principal value of largest size. A coupling is the size of eQVzz/h, for the isotope's tabulated quadrupole moment Q (Stone, IAEA, INDC(NDS)-0833, 2021). A site's number counts its element's sites in the structure's order.", "Spin–orbit coupling is left out, which can move the gradients at and beside Ir and Sn. In our tests it moved some heavy elements' by next to nothing, and Bi's in Bi₂Se₃ by over half."], "caution": "Some of these results are doubtful; see the notes after them.", "values": {"sites": {"Ca": {"Vzz_1e21_V_per_m2": 0.91, "asymmetry": 0.27, "isotope": "43Ca", "quadrupole_coupling_size_MHz": 0.893, "highest_NQR_line_MHz": 0.19}, "Rh": {"Vzz_1e21_V_per_m2": 2.02, "asymmetry": 0.0}, "Ir1": {"Vzz_1e21_V_per_m2": 10.4, "asymmetry": 0.0, "Vzz_axis": "along c", "isotope": "191Ir", "quadrupole_coupling_size_MHz": 205, "highest_NQR_line_MHz": 103}, "Ir2": {"Vzz_1e21_V_per_m2": -9.99, "asymmetry": 0.02, "Vzz_axis": "along c (towards a neighbouring Sn)", "isotope": "191Ir", "quadrupole_coupling_size_MHz": 197, "highest_NQR_line_MHz": 98.6}, "Sn1": {"Vzz_1e21_V_per_m2": -7.65, "asymmetry": 0.0}, "Sn2": {"Vzz_1e21_V_per_m2": -6.97, "asymmetry": 0.0}, "Sn3": {"Vzz_1e21_V_per_m2": -9.29, "asymmetry": 0.52}}}, "structure": {"cell": {"a": 4.432, "c": 10.917}, "sites": [["Ca", "2g", 0, 0.5, 0.241], ["Rh", "1a", 0, 0, 0], ["Ir", "1b", 0.5, 0.5, 0], ["Ir", "2g", 0, 0.5, 0.6338], ["Sn", "1c", 0.5, 0.5, 0.5], ["Sn", "1d", 0, 0, 0.5], ["Sn", "2g", 0, 0.5, 0.8721]], "relaxed_in": "r²SCAN", "starting_structure": "a calculated one from the Alexandria database"}, "ground_state": {"method": "r²SCAN", "program": "dft", "energy_above_hull_meV_per_atom": 21, "magnetic_order": "none"}, "notes_on_the_results": {"notes": ["By Löwdin's projections in the DFT code, Ir1's d orbitals hold 8.23 electrons, and dxy + dx²−y² − (dxz + dyz)/2 − dz² is −0.18, with z along the axis of Vzz; Ir2's d orbitals hold 8.31 electrons, and dxy + dx²−y² − (dxz + dyz)/2 − dz² is +0.03, with z along the axis of Vzz. These counts move charge from anions to cations, so they compare only between sites with like neighbours, and to about 0.03 electron. A positive imbalance makes Vzz more positive, but uneven p orbitals, which aren't counted, often outweigh it.", "The gradient at Ir1 and Ir2 is less sure than the known error says.", "At Ca, Rh, Sn1, Sn2 and Sn3, a coarser mesh of k-points may change the gradient by up to a quarter, or by 0.04 × 10²¹ V/m² where it is small."]}, "run_times": {"this_property": ["r²SCAN single point with electric field gradients (10 atoms, 1,960 k-points): 4.6 min on 4 vCPUs (Intel Xeon).", "r²SCAN single point with electric field gradients on a coarser k-mesh as a check (10 atoms, 800 k-points): 58 s on 4 vCPUs (Intel Xeon).", "r²SCAN single point (10 atoms, 384 k-points): 41 s on 4 vCPUs (AMD EPYC).", "Together these used 25 vCPU-minutes."]}}